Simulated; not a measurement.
{"formula": "CaMg2AgIn4", "space_group": "R-3m", "property": "optical response and colour of a metal", "method": {"name": "r²SCAN", "program": "dft", "known_error": "In our tests on 21 metals, its reflectance near 633 nm missed the measured one by 4 percentage points in the median, but by 19 to 28 in copper, TiN and AuAl₂, and in an earlier test by 38 in VN."}, "notes": ["The spectrum is that of independent particles, without local fields or spin–orbit coupling. The free electrons' damping isn't calculated, but taken as 0.1 eV. The transitions between bands are smeared by 0.1 eV, and their lifetimes, which would smooth peaks and dips, are left out.", "A reflectance is a flat surface's at normal incidence, and the colour is that of its mirror reflection in daylight. They and ε are means over polarisations. The film is free-standing and has that mean ε, and the sunlight is AM1.5G. The sphere is far smaller than the wavelength, and a value for a range is a mean over photon energy. The dip is the lowest clear local minimum from 390 to 750 nm, and its place is only rough.", "The lowest plasmon is taken as the first energy at which ε₁ rises through zero with an ε₂ under 2, or under 5 if that zero is sharp. The strongest peak of energy loss can lie far higher. Over 8 eV ε₁ often grazes zero, so the plasmon can be many eV wide, and another zero could have counted. Its energy hasn't been tested against measurement."], "structure": {"cell": {"a": 4.992, "c": 26.518}, "sites": [["Ca", "3a", 0, 0, 0], ["Mg", "6c", 0, 0, 0.2516], ["Ag", "3b", 0, 0, 0.5], ["In", "6c", 0, 0, 0.1285], ["In", "6c", 0, 0, 0.3883]], "relaxed_in": "r²SCAN", "starting_structure": "a calculated one from the Alexandria database"}, "values": {"unscreened_plasma_energy_of_free_electrons_eV": 5.88, "least_unscreened_plasma_energy_over_polarisations_eV": 5.43, "polarisation_of_plasmon_and_onset": "across c", "lowest_plasmon_eV": 11.03, "interband_onset_eV": null, "reflectance_percent": {"450 nm": 73, "550 nm": 73, "633 nm": 78, "650 nm": 78}, "permittivity_at_633_nm": {"ε1": -19, "ε2": 15}, "dip_in_reflectance": {"wavelength_nm": 520, "reflectance_percent": 69}, "interband_ε2": {"0.5 eV": 149, "0.75 eV": 105, "1 eV": 55, "1.25 eV": 34, "1.5 eV": 22, "2 eV": 14, "3 eV": 9.0, "5 eV": 2.2}, "plasmonic_quality_−ε1/ε2_at_633_nm": 1.3, "colour_CIELAB": {"L*": 88, "a*": 4, "b*": 0, "C*": 4}, "sunlight_absorbed_by_an_opaque_piece_percent": 20, "daylight_through_a_10_nm_film_percent": 24, "width_of_hyperbolic_range_eV": 0.0, "absorption_of_a_small_sphere_in_water_um2_per_um3": {"400 to 700 nm": 12, "700 to 1350 nm": 2.1}, "mean_interband_ε2_from_800_to_2500_nm": 68}, "ground_state": {"method": "r²SCAN", "program": "dft", "energy_above_hull_meV_per_atom": 127, "magnetic_order": "none"}, "notes_on_the_results": {"notes": ["The free electrons' plasma energy is 5.88 eV (6.1 across c and 5.4 along c). The plasmon is given for light polarised across c, where the crystal conducts best. With the transitions between bands, the lowest plasmon lies at 11.03 eV, where that polarisation's ε₁ rises through zero and ε₂, with the free electrons' part, is 0.32.", "For light polarised across c, the ε₂ of the transitions between bands is already over 1 at 0.3 eV, the lowest energy that is looked at, so no onset is given. A clear window, in which it stays under 1 just above the plasmon, is looked for only where the plasmon lies under 5 eV.", "The absorption of a small sphere of it in water has no strong, clear peak between 0.5 and 5 eV, but rises to 210 μm² per μm³ by 5 eV. The sphere's plasmon needs ε₁ near −3.5 and a small ε₂."]}, "run_times": {"this_property": ["r²SCAN single point with independent-particle optics (8 atoms, 392 k-points, 111 bands, k·p interpolation between the k-points): 1.7 min on 4 vCPUs (Intel Xeon)."]}}